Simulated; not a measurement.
{"material": "amorphous SiO₂/largely crystalline HfO₂ with an oxide layer of 50% Ge and 50% Ho", "family": "dipole layers between amorphous silica and largely crystalline hafnia", "design": {"dopant": "Ho", "codopant": "Ge", "share": 50}, "added_cations_1e14_per_cm2": {"Ge": 3.63, "Ho": 3.63}, "method": "Learned potentials made this structure. NEP89 quenched the two films, and PET-MAD relaxed them, and then, with every mass set to 25 u, melted the middle of the stack at 5000 K, held it at 3200 K for 4.5 ps, cooled it to 1400 K in 9 ps and then to 100 K, and relaxed it. r²SCAN in our DFT code at 500 eV (PAW, Γ point, dipole correction) then relaxed it for up to 12 steps, towards 0.12 eV/Å. Atoms tagged 0 stayed where the potentials put them, and those tagged 2 moved as one body. The undoped stacks' and crystalline oxides' values were calculated beforehand in our DFT code, with the same PAW files. A threshold shift is the vacuum step of a blank, which is the same stack with a layer of HfO₂, less this stack's. The learned potential is poor for open 4f shells, so it melted Y in place of Ho, and only the DFT relaxation tells the two apart. There Ho is trivalent, with its 4f electrons held in the core, so their levels are left out of the gap.", "check_against_measurements": "This method missed its check: for six elements, differences between mean shifts were 0.32 V off, where 0.25 was allowed and predicting no change gives 0.44. That supports a large change's direction, and not its size. The other quantities are unchecked. No measured shift was compared for Ge. No measured shift was compared for Ho.", "limits": "There is no silicon channel, gate metal or fixed charge, and the layer was put at the interface by hand. The potentials have no explicit long-range electrostatics. PET-MAD's energies favour large dipoles more than r²SCAN's do, so it probably exaggerates differences between layers. The slab's free faces can set its gap. The melt's height is fixed by an assumed volume for each oxide, which the added thickness mostly repeats.", "note": "This is one small glass. Its step scatters from glass to glass by 0.6 to 1.2 V, depending on the layer, so only the mean of many is a prediction. A state's shares are as our DFT code divides it among the atoms, and another division would give other shares.", "caution": "Some of these results are doubtful; see the notes after them.", "zero_of_the_shifts": "The blank only adds HfO₂ to HfO₂, which should shift nothing, yet its vacuum step lies 0.26 ± 0.05 V from that of the stack with no layer, for an unknown cause. So the zero of these shifts is unsure by about that much, and those from the blank were mostly more negative than the measured ones. This layer's mean shift is negative from the blank and positive from the stack with no layer, so the calculation doesn't show which way it moves a threshold.", "threshold_shift_of_all_cells_V": {"mean": -0.225, "standard_error": 0.069, "cells": 126, "mean_from_the_stack_with_no_layer": 0.033}, "r2SCAN": {"vacuum_step_hafnia_less_silica_eV": -1.221, "slab_gap_eV": 3.896, "highest_filled_state_shares": {"O": 0.95, "Si": 0.01, "Hf": 0.01, "Ho": 0.03, "Ge": 0.0}, "lowest_empty_state_shares": {"O": 0.52, "Si": 0.01, "Hf": 0.23, "Ho": 0.0, "Ge": 0.25}, "threshold_shift_V": 0.767, "largest_force_left_eV_per_angstrom": 0.092, "dopants": {"Ge": {"effective_coordination_number": 4.17, "oxygen_bond_angstrom": 1.778, "share_of_its_oxygens_on_Si": 0.31, "share_of_its_oxygens_on_Hf": 0.56}, "Ho": {"effective_coordination_number": 4.34, "oxygen_bond_angstrom": 2.207, "share_of_its_oxygens_on_Si": 0.65, "share_of_its_oxygens_on_Hf": 0.47}}, "Si_O_Si_bridges": 39, "oxygens_on_one_Si": 18, "O_O_bonds": 0}, "structure_from_the_learned_potentials": {"cell_angstrom": [10.5, 10.5, 30.0], "elements": "O O Si Si Si O O O Si O O Si O O Si O Si O Si Si O O O O O Si O Si O O O O Si O Si Si O O Si O O O O Si O O O O O O Si O O Si O O O O O O Si O Si O Si Si O O O Si Si O O O O O O O Hf O O Hf O Hf O Hf Hf O Hf O Hf Hf O O Hf O O O Hf O O O O O O Hf O O Hf O O Hf O O Hf O Hf O Hf O Hf Hf Hf O Hf O Hf O O O Hf O O O O O O O O O Hf O O Hf Ho Ge O Ge O O Ho O O O O O Ge O O Ho O O O O Ho Ge", "tags": "1110001110011001101110100001111000000010001001111010111100111110101110002211112111212211122112112221222112211121111121111221221112121211221111121111111111111111111111", "positions_angstrom": [[7.347, 7.342, 11.87], [1.939, 10.054, 10.693], [3.891, 6.405, 13.572], [5.177, 0.056, 7.187], [10.236, 8.836, 7.573], [8.065, 0.122, 8.887], [6.528, 0.601, 11.308], [6.128, 1.382, 13.816], [8.028, 7.909, 15.881], [1.141, 4.42, 7.967], [4.697, 5.555, 6.007], [2.953, 3.681, 10.813], [7.998, 2.64, 12.05], [2.021, 5.082, 5.602], [1.091, 3.98, 6.401], [8.533, 0.667, 13.396], [6.946, 6.452, 13.108], [6.965, 6.523, 7.15], [9.253, 10.283, 9.93], [5.729, 3.907, 9.811], [5.386, 6.062, 13.027], [5.476, 10.496, 8.75], [8.245, 6.953, 9.54], [4.266, 1.364, 6.788], [8.49, 2.088, 7.158], [3.159, 6.142, 6.133], [2.283, 10.496, 5.817], [5.602, 0.963, 10.017], [4.596, 3.706, 11.049], [2.053, 2.294, 10.742], [7.005, 4.594, 10.573], [9.384, 10.019, 6.777], [2.674, 8.983, 6.331], [4.204, 9.258, 6.908], [2.622, 1.268, 6.801], [8.585, 3.684, 6.814], [8.774, 4.814, 7.994], [2.877, 6.382, 7.72], [7.208, 1.279, 12.625], [6.706, 0.15, 6.581], [2.934, 7.616, 5.449], [1.292, 8.655, 7.162], [1.824, 7.883, 15.569], [8.154, 0.487, 7.308], [1.854, 2.555, 6.222], [9.679, 4.444, 11.253], [3.102, 4.41, 9.389], [6.919, 7.319, 16.895], [6.112, 2.39, 9.429], [9.471, 7.399, 7.381], [2.255, 0.49, 14.837], [7.084, 4.106, 6.223], [5.851, 4.913, 15.851], [2.512, 0.868, 9.988], [9.973, 1.018, 10.581], [3.167, 5.044, 14.148], [10.009, 3.853, 5.968], [5.543, 4.683, 8.37], [3.39, 9.777, 14.705], [10.092, 7.312, 11.492], [8.605, 7.71, 10.922], [3.117, 1.823, 15.282], [3.326, 8.435, 15.583], [2.164, 1.002, 8.36], [8.119, 4.197, 11.667], [2.068, 5.464, 8.783], [1.218, 6.245, 9.916], [4.064, 0.99, 10.468], [7.803, 5.048, 13.045], [8.352, 6.4, 8.013], [6.032, 5.204, 6.897], [10.206, 9.215, 9.154], [9.379, 3.298, 22.907], [1.874, 10.158, 22.288], [10.033, 1.701, 21.052], [8.057, 4.207, 17.711], [8.009, 9.473, 15.688], [4.195, 2.915, 17.48], [3.316, 8.559, 22.736], [2.88, 8.24, 20.765], [7.632, 4.604, 20.833], [0.885, 6.692, 16.872], [9.958, 8.642, 24.551], [5.947, 3.718, 21.642], [1.904, 1.564, 24.213], [3.085, 1.522, 22.55], [5.109, 6.45, 16.875], [5.017, 5.718, 21.656], [3.593, 4.454, 18.783], [4.133, 3.34, 22.703], [8.691, 1.379, 22.702], [0.582, 0.039, 20.567], [5.269, 8.907, 19.767], [6.815, 4.714, 23.447], [5.929, 10.302, 21.624], [7.702, 2.991, 15.017], [9.77, 6.992, 22.666], [7.217, 7.705, 24.478], [5.941, 6.578, 23.526], [4.063, 0.373, 17.958], [9.884, 10.133, 22.412], [1.509, 3.514, 22.413], [1.985, 8.61, 24.367], [6.831, 1.962, 22.042], [7.553, 7.048, 14.493], [0.63, 6.885, 24.126], [1.728, 6.774, 22.428], [2.062, 1.658, 20.846], [6.084, 7.21, 20.43], [3.21, 5.611, 17.236], [1.897, 4.989, 24.436], [5.471, 1.732, 18.661], [9.204, 1.567, 16.809], [1.967, 7.643, 18.505], [7.827, 0.994, 15.455], [4.057, 8.391, 17.043], [8.724, 5.202, 22.668], [4.323, 7.272, 14.942], [0.855, 3.28, 20.447], [2.453, 5.034, 20.468], [1.273, 6.839, 20.275], [3.028, 5.135, 22.727], [0.516, 3.347, 24.107], [5.139, 3.505, 19.785], [8.387, 8.502, 23.073], [9.9, 1.382, 24.395], [3.389, 9.111, 18.894], [10.222, 5.108, 20.963], [7.407, 1.781, 19.154], [7.384, 10.295, 23.071], [2.49, 1.478, 17.48], [9.92, 5.172, 24.448], [6.276, 1.43, 16.686], [5.401, 8.35, 22.289], [7.416, 6.845, 22.073], [9.84, 3.304, 19.077], [3.946, 6.725, 23.788], [4.312, 10.483, 22.974], [7.606, 9.084, 20.95], [0.099, 6.056, 18.669], [8.888, 5.19, 19.336], [4.854, 0.984, 20.473], [5.198, 6.128, 18.902], [0.692, 10.232, 24.001], [1.468, 8.771, 12.26], [8.604, 2.477, 18.127], [1.958, 3.112, 18.671], [8.868, 8.712, 19.771], [0.738, 5.034, 15.817], [3.031, 7.381, 12.652], [10.4, 1.766, 12.518], [0.766, 3.167, 13.831], [9.478, 10.188, 19.158], [1.822, 10.468, 18.938], [9.454, 7.194, 16.284], [10.464, 8.352, 20.522], [1.389, 4.715, 14.195], [8.06, 7.147, 19.379], [2.016, 4.577, 11.769], [8.101, 4.879, 15.589], [1.337, 0.255, 13.494], [0.571, 5.984, 13.256], [1.439, 0.318, 16.229], [8.598, 9.312, 11.053], [5.209, 2.82, 15.329], [0.51, 5.647, 11.484]]}, "structure_after_r2SCAN": {"cell_angstrom": [10.5, 10.5, 30.0], "elements": "O O Si Si Si O O O Si O O Si O O Si O Si O Si Si O O O O O Si O Si O O O O Si O Si Si O O Si O O O O Si O O O O O O Si O O Si O O O O O O Si O Si O Si Si O O O Si Si O O O O O O O Hf O O Hf O Hf O Hf Hf O Hf O Hf Hf O O Hf O O O Hf O O O O O O Hf O O Hf O O Hf O O Hf O Hf O Hf O Hf Hf Hf O Hf O Hf O O O Hf O O O O O O O O O Hf O O Hf Ho Ge O Ge O O Ho O O O O O Ge O O Ho O O O O Ho Ge", "tags": "1110001110011001101110100001111000000010001001111010111100111110101110002211112111212211122112112221222112211121111121111221221112121211221111121111111111111111111111", "positions_angstrom": [[7.336, 7.328, 11.886], [1.945, 10.04, 10.664], [3.758, 6.396, 13.532], [5.177, 0.056, 7.187], [10.236, 8.836, 7.573], [8.065, 0.122, 8.887], [6.492, 0.593, 11.304], [5.981, 1.371, 13.794], [7.823, 7.862, 15.896], [1.141, 4.42, 7.967], [4.697, 5.555, 6.007], [2.93, 3.677, 10.805], [7.925, 2.638, 12.069], [2.021, 5.082, 5.602], [1.091, 3.98, 6.401], [8.412, 0.684, 13.439], [6.834, 6.442, 13.09], [6.965, 6.523, 7.15], [9.246, 10.274, 9.93], [5.703, 3.908, 9.809], [5.264, 6.107, 12.978], [5.476, 10.496, 8.75], [8.22, 6.953, 9.538], [4.266, 1.364, 6.788], [8.49, 2.088, 7.158], [3.159, 6.142, 6.133], [2.283, 10.496, 5.817], [5.583, 0.967, 10.011], [4.573, 3.697, 11.049], [2.036, 2.294, 10.723], [6.971, 4.602, 10.57], [9.384, 10.019, 6.777], [2.674, 8.983, 6.331], [4.204, 9.258, 6.908], [2.622, 1.268, 6.801], [8.585, 3.684, 6.814], [8.774, 4.814, 7.994], [2.877, 6.382, 7.72], [7.102, 1.289, 12.639], [6.706, 0.15, 6.581], [2.934, 7.616, 5.449], [1.292, 8.655, 7.162], [1.606, 7.836, 15.579], [8.154, 0.487, 7.308], [1.854, 2.555, 6.222], [9.613, 4.444, 11.28], [3.103, 4.414, 9.386], [6.668, 7.331, 16.895], [6.096, 2.392, 9.426], [9.471, 7.399, 7.381], [2.076, 0.473, 14.783], [7.084, 4.106, 6.223], [5.634, 4.882, 15.864], [2.499, 0.874, 9.986], [9.975, 0.999, 10.592], [3.068, 5.022, 14.121], [10.009, 3.853, 5.968], [5.543, 4.683, 8.37], [3.174, 9.725, 14.679], [10.073, 7.314, 11.477], [8.58, 7.704, 10.921], [2.973, 1.771, 15.238], [3.104, 8.39, 15.564], [2.164, 1.002, 8.36], [8.057, 4.199, 11.684], [2.068, 5.464, 8.783], [1.188, 6.227, 9.906], [4.05, 0.999, 10.46], [7.675, 5.025, 13.062], [8.352, 6.4, 8.013], [6.032, 5.204, 6.897], [10.206, 9.215, 9.154], [9.146, 3.19, 22.89], [1.64, 10.05, 22.271], [9.802, 1.593, 21.032], [7.841, 4.142, 17.701], [7.836, 9.423, 15.666], [3.981, 2.849, 17.459], [3.083, 8.451, 22.72], [2.647, 8.153, 20.753], [7.401, 4.501, 20.816], [0.676, 6.623, 16.873], [9.725, 8.534, 24.535], [5.721, 3.614, 21.634], [1.671, 1.456, 24.196], [2.852, 1.414, 22.533], [4.876, 6.421, 16.874], [4.789, 5.617, 21.643], [3.374, 4.382, 18.76], [3.9, 3.232, 22.686], [8.457, 1.271, 22.686], [0.347, -0.056, 20.549], [5.042, 8.814, 19.75], [6.581, 4.607, 23.431], [5.691, 10.205, 21.617], [7.472, 2.96, 15.061], [9.537, 6.884, 22.649], [6.983, 7.597, 24.461], [5.708, 6.471, 23.51], [3.836, 0.306, 17.935], [9.651, 10.026, 22.395], [1.276, 3.406, 22.397], [1.752, 8.502, 24.35], [6.594, 1.852, 22.018], [7.355, 7.008, 14.513], [0.397, 6.777, 24.11], [1.494, 6.666, 22.411], [1.82, 1.557, 20.835], [5.851, 7.114, 20.422], [2.99, 5.564, 17.233], [1.663, 4.881, 24.419], [5.234, 1.654, 18.654], [8.984, 1.5, 16.821], [1.74, 7.581, 18.499], [7.625, 0.941, 15.465], [3.816, 8.351, 17.033], [8.49, 5.094, 22.651], [4.128, 7.253, 14.925], [0.635, 3.187, 20.428], [2.225, 4.943, 20.447], [1.055, 6.745, 20.26], [2.794, 5.027, 22.711], [0.283, 3.239, 24.091], [4.893, 3.412, 19.782], [8.153, 8.394, 23.056], [9.667, 1.274, 24.378], [3.157, 9.051, 18.888], [9.99, 5.006, 20.956], [7.166, 1.712, 19.144], [7.15, 10.187, 23.054], [2.274, 1.422, 17.448], [9.687, 5.065, 24.431], [6.053, 1.361, 16.665], [5.167, 8.242, 22.273], [7.18, 6.746, 22.056], [9.612, 3.211, 19.078], [3.713, 6.617, 23.771], [4.078, 10.375, 22.958], [7.368, 8.979, 20.926], [-0.101, 5.945, 18.662], [8.672, 5.103, 19.333], [4.6, 0.886, 20.466], [4.975, 6.035, 18.884], [0.459, 10.124, 23.984], [1.373, 8.782, 12.188], [8.365, 2.414, 18.126], [1.745, 3.029, 18.66], [8.629, 8.609, 19.747], [0.617, 4.986, 15.797], [2.887, 7.363, 12.613], [10.248, 1.75, 12.544], [0.711, 3.111, 13.806], [9.241, 10.088, 19.143], [1.59, 10.402, 18.911], [9.222, 7.102, 16.315], [10.218, 8.241, 20.507], [1.289, 4.673, 14.191], [7.828, 7.041, 19.361], [1.979, 4.572, 11.744], [7.819, 4.862, 15.609], [1.177, 0.231, 13.429], [0.478, 5.928, 13.246], [1.218, 0.322, 16.153], [8.582, 9.307, 11.051], [5.033, 2.771, 15.337], [0.479, 5.629, 11.477]]}, "notes_on_the_results": {"known_limit": "Where our DFT code holds a lanthanide's 4f shell in the core, it uses pslibrary's PAW files with an added f projector. That projector was set by agreement with VASP, so a repeat in VASP isn't wholly independent. "}, "run_times": ["melt and quench of 2 cells with the learned potential PET-MAD, 64 runs (166 atoms): 2,345 to 5,804 s each on 4 vCPUs (AMD EPYC, Intel Xeon).", "r²SCAN relaxation in our DFT code, 127 runs (166 atoms): 104 to 1,293 s each on 16 vCPUs (AMD EPYC, Intel Xeon).", "HSE06 single point in our DFT code, 4 runs (166 atoms): 643 to 992 s each on 16 vCPUs (AMD EPYC)."]}